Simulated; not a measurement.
{"formula": "Ba2PdCu3Sn4", "space_group": "P-4m2", "property": "plasma frequency and Fermi velocity", "method": {"name": "r²SCAN", "program": "The DFT code and BoltzTraP2 26.3.1", "known_error": "In our tests on 28 metals, its plasma frequencies missed the measured ones by 13% in the median and were mostly too high, most of all in the magnets Fe and FeSn, at 1.7 and 2.6 times the measured."}, "notes": ["BoltzTraP2 interpolated the bands from 576 irreducible k-points. The sums over the Fermi surface are at 300 K, without spin–orbit coupling. The plasma frequency is Drude's, unscreened. All electrons are taken to have one mean free path λ, which isn't calculated. Correlations that make electrons heavier are left out."], "values": {"plasma_frequency_eV": 4.49, "rms_fermi_velocity_1e5_m_per_s": 6.34, "resistivity_times_mean_free_path_1e-16_ohm_m2": 16.3, "lowest_plasma_frequency_eV": 2.56, "highest_plasma_frequency_eV": 5.2, "resistivity_times_mean_free_path_along_best_axis_1e-16_ohm_m2": 12.4, "resistivity_times_mean_free_path_along_worst_axis_1e-16_ohm_m2": 45.1}, "structure": {"cell": {"a": 4.688, "c": 10.856}, "sites": [["Ba", "2g", 0, 0.5, 0.244], ["Pd", "1a", 0, 0, 0], ["Cu", "1b", 0.5, 0.5, 0], ["Cu", "2g", 0, 0.5, 0.6293], ["Sn", "1c", 0.5, 0.5, 0.5], ["Sn", "1d", 0, 0, 0.5], ["Sn", "2g", 0, 0.5, 0.8815]], "relaxed_in": "r²SCAN", "starting_structure": "a calculated one from the Alexandria database"}, "ground_state": {"method": "r²SCAN", "program": "dft", "energy_above_hull_meV_per_atom": 65, "magnetic_order": "none"}, "notes_on_the_results": {"notes": ["The plasma frequency is 5.20 eV in the ab plane and 2.56 along c, with a root mean square of 4.49. On their own k-mesh, these sums have 0.46 states per eV and atom at the Fermi level.", "The resistivity times λ is 12.4 × 10⁻¹⁶ Ω m² in the ab plane and 45.1 along c, with a harmonic mean of 16.3."]}, "run_times": {"this_property": ["r²SCAN single point with band energies (10 atoms, 196 k-points, bands at 40 k-points): 30 s on 4 vCPUs (AMD EPYC).", "r²SCAN single point with band energies, 6 runs (10 atoms, 196 k-points): from 18 s (bands at 98 k-points) to 46 s (bands at 320 k-points) on 16 vCPUs (AMD EPYC), summing to 3.5 min.", "BoltzTraP2, band interpolation and Boltzmann transport, 4 runs (10 atoms, 6 bands): from 4 s (40 irreducible k-points) to 8 s (576 irreducible k-points) on 4 vCPUs (AMD EPYC), summing to 24 s.", "Together these used 59 vCPU-minutes."]}}